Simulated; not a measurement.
{"formula": "Eu2MgSi2O7", "space_group": "P-42_1m", "property": "infrared spectrum", "method": {"name": "PBEsol+U (U = 8.8 eV on Eu), from the harmonic vibrations at Γ and the Born charges", "program": "dft", "known_error": "In our tests of r²SCAN on 200 measured infrared and Raman lines of 41 crystals, half of the frequencies were within 1.6% and nine in ten within 7%, soft ones worst, but no intensity was compared with a measurement; none of those tests was on a magnet or was in PBEsol+U."}, "notes": ["By symmetry, the optical modes are 10A1 + 7B1, seen in Raman spectra alone; 10B2 + 18E, seen in both Raman and infrared spectra; and 6A2, seen in neither.", "Only a few kinds of bond are examined in naming a mode's motion, so it may also stretch others.", "The lines are at their harmonic, transverse frequencies. Stability away from Γ wasn't calculated. Intensities are areas, averaged over directions and for a mole of the formula as it's written. A relative one has the largest as 100, and is null where symmetry forbids the line. Brackets give the direction of the field that is absorbed. Only the main shares of the kinetic energy are given.", "The remaining notes are on the crystal's structure and ground state.", "r²SCAN can make the volume of a compound of divalent Eu 5% too small.", "r²SCAN puts europium's filled 4f states too high, so the real gap may be much wider than r²SCAN's.", "r²SCAN can choose the wrong magnetic order, or give one to a crystal that really has none."], "caution": "Some of these results are doubtful; see the notes after them.", "values": {"infrared_active_lines": 28, "strongest_line_cm-1": 964, "its_intensity_km_per_mol": 1421, "total_intensity_km_per_mol": 6921, "highest_polar_longitudinal_frequency_cm-1": 1044, "lines": [{"frequency_cm-1": 61, "symmetry": "B1", "relative_intensity": null, "raman_active": true, "kinetic_energy": "Eu 98%"}, {"frequency_cm-1": 67, "symmetry": "E (⊥ c)", "relative_intensity": 0, "raman_active": true, "kinetic_energy": "Eu 76%, O 18%"}, {"frequency_cm-1": 75, "symmetry": "A2", "relative_intensity": null, "raman_active": false, "kinetic_energy": "Eu 86%"}, {"frequency_cm-1": 81, "symmetry": "A1", "relative_intensity": null, "raman_active": true, "kinetic_energy": "Eu 100%"}, {"frequency_cm-1": 97, "symmetry": "E (⊥ c)", "relative_intensity": 0, "raman_active": true, "kinetic_energy": "Eu 88%"}, {"frequency_cm-1": 116, "symmetry": "A1", "relative_intensity": null, "raman_active": true, "kinetic_energy": "Eu 93%"}, {"frequency_cm-1": 117, "symmetry": "E (⊥ c)", "relative_intensity": 20, "raman_active": true, "kinetic_energy": "O 50%, Eu 28%"}, {"frequency_cm-1": 125, "symmetry": "B2 (∥ c)", "relative_intensity": 4, "raman_active": true, "kinetic_energy": "Eu 85%"}, {"frequency_cm-1": 144, "symmetry": "B1", "relative_intensity": null, "raman_active": true, "kinetic_energy": "O 79%, Si 20%", "motion": "turns Si₂O₇ groups"}, {"frequency_cm-1": 154, "symmetry": "E (⊥ c)", "relative_intensity": 0, "raman_active": true, "kinetic_energy": "O 45%, Eu 24%, Si 19%"}, {"frequency_cm-1": 160, "symmetry": "A2", "relative_intensity": null, "raman_active": false, "kinetic_energy": "O 68%, Si 18%", "motion": "turns Si₂O₇ groups"}, {"frequency_cm-1": 178, "symmetry": "B2 (∥ c)", "relative_intensity": 14, "raman_active": true, "kinetic_energy": "Eu 47%, O 34%"}, {"frequency_cm-1": 181, "symmetry": "E (⊥ c)", "relative_intensity": 18, "raman_active": true, "kinetic_energy": "O 70%", "motion": "turns Si₂O₇ groups"}, {"frequency_cm-1": 190, "symmetry": "E (⊥ c)", "relative_intensity": 2, "raman_active": true, "kinetic_energy": "O 68%, Si 25%", "motion": "shifts Si₂O₇ groups"}, {"frequency_cm-1": 194, "symmetry": "B1", "relative_intensity": null, "raman_active": true, "kinetic_energy": "Mg 58%, O 39%"}, {"frequency_cm-1": 196, "symmetry": "A1", "relative_intensity": null, "raman_active": true, "kinetic_energy": "O 64%, Si 34%", "motion": "shifts Si₂O₇ groups"}, {"frequency_cm-1": 210, "symmetry": "E (⊥ c)", "relative_intensity": 5, "raman_active": true, "kinetic_energy": "O 77%, Mg 19%", "motion": "turns Si₂O₇ groups"}, {"frequency_cm-1": 225, "symmetry": "A1", "relative_intensity": null, "raman_active": true, "kinetic_energy": "O 86%", "motion": "bends Si₂O₇ groups"}, {"frequency_cm-1": 241, "symmetry": "A2", "relative_intensity": null, "raman_active": false, "kinetic_energy": "O 100%", "motion": "bends Si₂O₇ groups"}, {"frequency_cm-1": 247, "symmetry": "B2 (∥ c)", "relative_intensity": 4, "raman_active": true, "kinetic_energy": "O 78%", "motion": "bends Si₂O₇ groups"}, {"frequency_cm-1": 265, "symmetry": "B1", "relative_intensity": null, "raman_active": true, "kinetic_energy": "O 99%", "motion": "bends Si₂O₇ groups"}, {"frequency_cm-1": 279, "symmetry": "B2 (∥ c)", "relative_intensity": 2, "raman_active": true, "kinetic_energy": "Mg 46%, O 37%, Si 15%"}, {"frequency_cm-1": 291, "symmetry": "A1", "relative_intensity": null, "raman_active": true, "kinetic_energy": "O 94%", "motion": "bends Si₂O₇ groups"}, {"frequency_cm-1": 302, "symmetry": "E (⊥ c)", "relative_intensity": 0, "raman_active": true, "kinetic_energy": "O 87%", "motion": "bends Si₂O₇ groups"}, {"frequency_cm-1": 337, "symmetry": "E (⊥ c)", "relative_intensity": 0, "raman_active": true, "kinetic_energy": "O 64%, Mg 28%", "motion": "bends Si₂O₇ groups"}, {"frequency_cm-1": 351, "symmetry": "B2 (∥ c)", "relative_intensity": 0, "raman_active": true, "kinetic_energy": "O 81%, Si 16%", "motion": "bends Si₂O₇ groups"}, {"frequency_cm-1": 366, "symmetry": "E (⊥ c)", "relative_intensity": 29, "raman_active": true, "kinetic_energy": "O 50%, Mg 45%"}, {"frequency_cm-1": 417, "symmetry": "A2", "relative_intensity": null, "raman_active": false, "kinetic_energy": "O 60%, Si 40%", "motion": "bends Si₂O₇ groups"}, {"frequency_cm-1": 421, "symmetry": "B1", "relative_intensity": null, "raman_active": true, "kinetic_energy": "O 71%, Si 29%", "motion": "bends Si₂O₇ groups"}, {"frequency_cm-1": 437, "symmetry": "E (⊥ c)", "relative_intensity": 68, "raman_active": true, "kinetic_energy": "O 68%, Si 28%", "motion": "bends Si₂O₇ groups"}, {"frequency_cm-1": 448, "symmetry": "A1", "relative_intensity": null, "raman_active": true, "kinetic_energy": "O 97%", "motion": "bends Si₂O₇ groups"}, {"frequency_cm-1": 455, "symmetry": "A2", "relative_intensity": null, "raman_active": false, "kinetic_energy": "O 100%", "motion": "bends Si₂O₇ groups"}, {"frequency_cm-1": 464, "symmetry": "B2 (∥ c)", "relative_intensity": 2, "raman_active": true, "kinetic_energy": "O 89%", "motion": "bends Si₂O₇ groups"}, {"frequency_cm-1": 482, "symmetry": "E (⊥ c)", "relative_intensity": 0, "raman_active": true, "kinetic_energy": "O 76%, Si 15%", "motion": "bends Si₂O₇ groups"}, {"frequency_cm-1": 495, "symmetry": "B1", "relative_intensity": null, "raman_active": true, "kinetic_energy": "O 52%, Mg 40%", "motion": "stretches Mg–O"}, {"frequency_cm-1": 547, "symmetry": "E (⊥ c)", "relative_intensity": 6, "raman_active": true, "kinetic_energy": "O 50%, Mg 35%, Si 15%", "motion": "stretches Mg–O"}, {"frequency_cm-1": 565, "symmetry": "A1", "relative_intensity": null, "raman_active": true, "kinetic_energy": "O 72%, Si 28%", "motion": "bends Si₂O₇ groups"}, {"frequency_cm-1": 581, "symmetry": "E (⊥ c)", "relative_intensity": 3, "raman_active": true, "kinetic_energy": "O 63%, Mg 24%", "motion": "bends Si₂O₇ groups"}, {"frequency_cm-1": 584, "symmetry": "B2 (∥ c)", "relative_intensity": 36, "raman_active": true, "kinetic_energy": "O 73%", "motion": "bends Si₂O₇ groups"}, {"frequency_cm-1": 624, "symmetry": "A1", "relative_intensity": null, "raman_active": true, "kinetic_energy": "Si 52%, O 47%", "motion": "stretches Si–O symmetrically"}, {"frequency_cm-1": 643, "symmetry": "B2 (∥ c)", "relative_intensity": 0, "raman_active": true, "kinetic_energy": "Si 54%, O 44%", "motion": "stretches Si–O symmetrically"}, {"frequency_cm-1": 818, "symmetry": "E (⊥ c)", "relative_intensity": 38, "raman_active": true, "kinetic_energy": "O 87%", "motion": "stretches Si–O symmetrically"}, {"frequency_cm-1": 874, "symmetry": "A1", "relative_intensity": null, "raman_active": true, "kinetic_energy": "O 79%, Si 21%", "motion": "stretches Si–O symmetrically"}, {"frequency_cm-1": 875, "symmetry": "B2 (∥ c)", "relative_intensity": 10, "raman_active": true, "kinetic_energy": "O 77%, Si 22%", "motion": "stretches Si–O symmetrically"}, {"frequency_cm-1": 896, "symmetry": "B1", "relative_intensity": null, "raman_active": true, "kinetic_energy": "O 60%, Si 40%", "motion": "stretches Si–O antisymmetrically"}, {"frequency_cm-1": 901, "symmetry": "E (⊥ c)", "relative_intensity": 89, "raman_active": true, "kinetic_energy": "O 57%, Si 43%", "motion": "stretches Si–O antisymmetrically"}, {"frequency_cm-1": 943, "symmetry": "E (⊥ c)", "relative_intensity": 19, "raman_active": true, "kinetic_energy": "O 62%, Si 38%", "motion": "stretches Si–O antisymmetrically"}, {"frequency_cm-1": 954, "symmetry": "A2", "relative_intensity": null, "raman_active": false, "kinetic_energy": "O 59%, Si 41%", "motion": "stretches Si–O antisymmetrically"}, {"frequency_cm-1": 964, "symmetry": "B2 (∥ c)", "relative_intensity": 100, "raman_active": true, "kinetic_energy": "O 53%, Si 47%", "motion": "stretches Si–O antisymmetrically"}, {"frequency_cm-1": 965, "symmetry": "A1", "relative_intensity": null, "raman_active": true, "kinetic_energy": "O 55%, Si 45%", "motion": "stretches Si–O antisymmetrically"}, {"frequency_cm-1": 981, "symmetry": "E (⊥ c)", "relative_intensity": 16, "raman_active": true, "kinetic_energy": "O 77%, Si 22%", "motion": "stretches Si–O antisymmetrically"}]}, "structure": {"cell": {"a": 7.999, "c": 5.15}, "sites": [["Eu", "4e", 0.1644, 0.6644, 0.4912], ["Mg", "2a", 0, 0, 0], ["Si", "4e", 0.3608, 0.8608, 0.0557], ["O", "2c", 0, 0.5, 0.8395], ["O", "4e", 0.359, 0.859, 0.744], ["O", "8f", 0.0795, 0.1896, 0.801]], "relaxed_in": "r²SCAN", "starting_structure": "a measured one from the Crystallography Open Database"}, "ground_state": {"method": "r²SCAN", "program": "dft", "energy_above_hull_meV_per_atom": 0, "magnetic_order": "ferromagnetic", "kind_of_order_is_decided_in_this_method": false}, "notes_on_the_results": {"notes": ["In r²SCAN the gap is under 0.3 eV, so the crystal was relaxed again in PBEsol+U, with a U of 8.8 eV on Eu. These results are for that crystal, and the structure that is given is the one from which it began. The new cell is 0.3% larger, and its gap on the k-mesh is 3.25 eV.", "The second strongest line, at 901 cm⁻¹, is 89% as strong as the strongest, so a small error could make them change places.", "The Born charges, as means over directions and each element's atoms, are 2.53 for Eu, 1.99 for Mg, 2.88 for Si and −1.83 for O. A line's dipole needn't follow from the mean Born charges, since their principal values run from −2.86 to −1.33 for O.", "The remaining notes are on the crystal's structure and ground state.", "The magnetic order is undecided, since the lowest states are too close to rank with confidence.", "The gap depends on the order: in r²SCAN and on the same k-points, another state, with opposed spins and no net moment, has a gap that is 0.12 eV wider."]}, "run_times": {"this_property": ["PBEsol+U single point (24 atoms, 24 k-points, spin-polarised): 24 s on 4 vCPUs (Intel Xeon).", "PBEsol+U single point (24 atoms, 175 k-points, spin-polarised): 39 s on 16 vCPUs (Intel Xeon).", "PBEsol+U relaxation (24 atoms, 24 k-points, spin-polarised, 5 steps): 47 s on 4 vCPUs (Intel Xeon).", "PBEsol+U single point with band energies, 3 runs (24 atoms, 175 k-points, spin-polarised): from 29 s (bands at 13 k-points) to 50 s (bands at 40 k-points) on 16 vCPUs (Intel Xeon), summing to 1.9 min.", "PBEsol+U DFPT Γ-point phonons, permittivity and Born charges with their ground state (24 atoms, 24 k-points, further k-points of its own for the field's response, spin-polarised): 3.7 min on 16 vCPUs (Intel Xeon).", "Together these used 1.7 vCPU-hours."]}}